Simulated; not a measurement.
{"formula": "Ca3Ir3Zn", "space_group": "Cmcm", "property": "surface energy and work function", "of": {"face": "(0 0 1)", "terminations": ["CaIr, with Ca at 1.90 Å beneath it as cut", "Ca, with Ir at 0.27 Å beneath it as cut"]}, "method": {"name": "r²SCAN on a slab", "program": "dft", "known_error": "In our r²SCAN tests, work functions were 0.2 eV too low on average and up to 0.7 (37 faces of 16 crystals), and five elements' mean surface energies within 21% of measurement; compounds' are untested."}, "notes": ["The surface stress is rough: in our test on one face of a metal, it went from 0.8 to 1.9 N/m with the mesh and the thickness.", "The cut breaks 17.7 Ca–Ca (3.56 to 3.79 Å), 17.7 Ca–Ir (3.06 to 3.18 Å), 4.4 Ca–Zn (3.32 Å) and 4.4 Ir–Ir (2.46 Å) bonds per nm², for the two new faces together.", "The slab's two sides differ, so its energy and stress are their means, and any pair of numbers is in the order of the terminations.", "The slab is bare and stoichiometric. A learned potential (PET-OMat) chose its cut and starting positions, from which r²SCAN relaxed it, with its middle held. A reconstruction may have been missed, and no other thickness was tried.", "The values leave out spin–orbit coupling."], "structure": {"cell": {"a": 4.354, "b": 10.401, "c": 13.251}, "sites": [["Ca", "4c", 0, 0.0132, 0.25], ["Ca", "8f", 0, 0.2763, 0.6069], ["Ir", "4c", 0, 0.321, 0.25], ["Ir", "8f", 0, 0.4343, 0.0868], ["Zn", "4a", 0, 0, 0]], "relaxed_in": "r²SCAN", "starting_structure": "a calculated one from the Alexandria database", "slab": {"atoms": 14, "thickness_A": 13.3, "surface_cell": {"a": 4.35, "b": 5.64, "gamma": 67.3}}}, "values": {"mean_surface_energy_J_per_m2": 1.34, "work_function_eV": [3.05, 2.84], "mean_tensile_surface_stress_averaged_over_directions_N_per_m": 0.5, "outer_atoms_move_out_from_slab_middle_A": [{"Ca": 0.09, "Ir": -0.19}, {"Ca": 0.02}]}, "ground_state": {"method": "r²SCAN", "program": "dft", "energy_above_hull_meV_per_atom": 22, "magnetic_order": "none"}, "notes_on_the_results": {"notes": ["Another cut of this face gives 1.39 J/m²."]}, "run_times": {"this_property": ["The learned potential PET-OMat, first guess at the structure, which DFT may not use (14 atoms): 11 s on 4 vCPUs (AMD EPYC).", "The learned potential PET-OMat, screening and relaxations of candidate slabs, 3 runs (at most 112 atoms): from 41 s (1 face) to 7.7 min (14 faces) on 16 vCPUs, summing to 9.4 min.", "r²SCAN relaxation in a fixed cell, 4 runs (cell with vacuum): from 35 s (14 atoms, 81 k-points, 5 steps) to 78 s (70 atoms, 12 k-points, 6 steps) on 16 vCPUs (Intel Xeon), summing to 4.2 min.", "r²SCAN single point, 8 runs: from 13 s (14 atoms, 845 k-points) to 92 s (70 atoms, 30 k-points, cell with vacuum) on 16 vCPUs, summing to 6.4 min.", "Together these used 5.3 vCPU-hours.", "These runs were for 4 cuts of its faces together."]}}